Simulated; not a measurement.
{"material": "A free film of cubic P-43m (the rhombohedral R3m phase before any strain) HfO2 with (111) faces, 5 layers of cations thick, with its lattice free, bare", "series": ["A free film of cubic P-43m (the rhombohedral R3m phase before any strain) HfO2 with (111) faces, 5 layers of cations thick, bare. What changes is the strain.", "A free film of HfO2 with faces that come from the fluorite cube's {111}, 5 layers of cations thick, with its lattice free, bare. What changes is the phase and its face.", "A free film of a compound in the phase cubic P-43m (the rhombohedral R3m phase before any strain) with (111) faces, 5 layers of cations thick, with its lattice free, bare. What changes is the compound."], "method": "Plane-wave PAW DFT in VASP 6.6.1, with static nuclei and a 600 eV cutoff, on a neutral periodic film of Hf20O40 with 14 Å of vacuum and a dipole correction. It was cut from the crystal's r²SCAN+rVV10 structure (indexed on a cell of 5.063, 5.063 and 5.063 Å at 90.0°, 90.0° and 90.0°), with a face of 7.160 × 7.160 Å at 60.0°. Energies are on a 1×2 k-mesh that is shifted off Γ. Levels are on a 2×2 one with Γ, which can miss a band's edge, and so are HSE06's energies, as differences from r²SCAN+rVV10's. One-shot HSE06 is HSE06's energy and levels on r²SCAN+rVV10's orbitals, without self-consistency. There is no vibrational energy, substrate or electrode. It began as the film that was found at that lattice with the help of the learned potential PET-MAD, whose search is in its own record, and r²SCAN+rVV10 then relaxed its atoms and its face's cell, with steps from PET-MAD. Areas are those before that, and its bonds are compared with the crystal's with that strain undone. It was held to the symmetry that it was cut with. The other functionals' values are single points on that structure and on its crystal's. By our own marks, a film keeps its phase if at most a twentieth of its middle layers' bonds break, as few are new, and as vectors they lie within 0.11 Å of the crystal's on average. A bond that moves by over 1.2 Å counts as broken.", "known_errors": ["r²SCAN+rVV10's bare surface energies, as means over Wulff shapes, against 17 measured on oxides, nearly all by calorimetry on powders: 28% off on average (our mark is 25%), and 7 are too large in size; the changes between them are 79% off (mark 50%), and 37 of 49 go the right way. This missed our marks. The measurements disagree too: monoclinic ZrO2 has 3.45 J/m² by its heat of solution (Radha et al., 2009), and 1.93 by that of adsorbing water (Drazin and Castro, 2015).", "r²SCAN+rVV10's shifts of the outer atoms, against 18 from diffraction on TiO2, Al2O3, MgO and ZnO: 64% off on average (our mark is 40%), and 12 are too large in size; 16 of 18 have the right sign. This missed our marks.", "The crystals' ionisation energies in HSE06, one-shot or self-consistent, against 9 from photoemission on oxides and GaN: 7% off on average (our mark is 10%), and 3 are too large in size; the changes between them are 71% off (mark 50%), and 24 of 27 go the right way. This missed our marks.", "A search with twice the effort, from another seed, found a lower form, by over 0.02 J/m², in 0 of 40 bare films that keep their phase. The largest gain was 0.00 J/m², or 0% of their mean surface energy.", "The records give the forms so found, but a film with no such start may have missed as much.", "In PBEsol, Quantum ESPRESSO's energies for each area differ from VASP's by 1.1% on average, in 82 of our bare films.", "On average over the 348 of our bare HfO2 films that had both, one-shot HSE06 differs from self-consistent HSE06 by 0.3% in the energy for each area, +0.05 eV (+0.6%) in the ionisation energy and +0.13 eV (+2.5%) in the gap.", "Another code, our DFT code, with its own PAW files, puts the polar, antipolar and tetragonal crystals' r²SCAN+rVV10 energies over the monoclinic's within 2.1 meV per cation of VASP's, and within 3.5%."], "thickness_at_the_crystal's_density_nm": 1.46, "r²SCAN+rVV10_phase": "Of the 64 bonds that its middle has as cut, it has broken 1, and it has made 0 new. As vectors they lie 0.09 Å from the crystal's. The coordination there is 7.2. So it keeps its phase, but only while its symmetry is held.", "energies": {"about": "The film's energy over that of its crystal, for the area of its two faces, so it's their mean.", "surface_energy_J_per_m2": {"r²SCAN+rVV10": 1.306, "r²SCAN": 1.085, "PBEsol": 1.015, "LDA": 1.184, "one-shot HSE06": 0.959, "spread_as_percent_of_the_main_value": 27}, "the_compound's_usual_phase": "monoclinic (P2₁/c)", "the_film's_energy_over_that_phase's_crystal_meV_per_cation": {"r²SCAN+rVV10": 514.1, "r²SCAN": 477.2, "PBEsol": 437.0, "LDA": 455.9, "one-shot HSE06": 450.4}, "its_own_crystal's_part_of_that_meV_per_cation": {"r²SCAN+rVV10": 152.1, "r²SCAN": 176.4, "PBEsol": 155.8, "LDA": 127.7, "one-shot HSE06": 184.8}}, "r²SCAN+rVV10_stress": {"principal_strains_percent": [-3.18, -3.18], "energy_gained_by_freeing_the_lattice_meV_per_cation": 49.3}, "levels_eV": {"the_top's_vacuum_over_the_bottom's": {"r²SCAN+rVV10": 0.59, "r²SCAN": 0.59, "PBEsol": 0.54, "LDA": 0.54}, "about_the_edges": "Against the vacuum beside each face. The film's own edges are its last filled and first empty levels, wherever in the film they lie. The crystal's edges are those of the bulk, placed by the mean potential at the middle layers' cations, so they leave out surface states and confinement.", "the_film's_own_edges": {"r²SCAN+rVV10": {"top": {"ionisation_energy": 7.54, "electron_affinity": 2.97}, "bottom": {"ionisation_energy": 6.95, "electron_affinity": 2.38}, "gap": 4.56}, "one-shot HSE06": {"top": {"ionisation_energy": 8.3, "electron_affinity": 2.48}, "bottom": {"ionisation_energy": 7.71, "electron_affinity": 1.89}, "gap": 5.82}}, "the_crystal's_edges": {"r²SCAN+rVV10": {"top": {"ionisation_energy": 7.91, "electron_affinity": 3.0}, "bottom": {"ionisation_energy": 7.32, "electron_affinity": 2.41}, "gap": 4.9}, "one-shot HSE06": {"top": {"ionisation_energy": 8.61, "electron_affinity": 2.51}, "bottom": {"ionisation_energy": 8.02, "electron_affinity": 1.92}, "gap": 6.09}}}, "r²SCAN+rVV10_structure": {"about": "Coordinations are Hoppe's effective ones, with their weighted bond lengths. An anion's charge is Bader's, with its hydrogens'. A face's anions are those down to 1.2 Å under its outer layer of cations.", "space_group_within_0.05_A": "P3m1", "its_cut_leaves_two_like_faces": false, "the_crystal": {"coordination": 7.3, "bond_A": 2.161, "bader_charge_e": 2.68, "anions": ["8 O on 4 cations at 2.20 Å, -1.34 e"]}, "layers_of_cations_from_the_top": {"coordination": [6.7, 7.4, 7.2, 7.2, 6.7], "bond_A": [2.152, 2.145, 2.147, 2.144, 2.16], "bader_charge_e": [2.67, 2.68, 2.68, 2.68, 2.67]}, "spacings_between_them_A": [3.0, 3.067, 3.076, 3.07], "their_changes_from_the_crystal's_percent": [2.6, 4.9, 5.2, 5.0], "each_face's_anions_and_any_foreign_ones_inside": {"top": ["4 O on 3 cations at 2.17 Å, -1.34 e", "4 O on 4 cations at 2.17 Å, -1.34 e"], "bottom": ["4 O on 3 cations at 2.17 Å, -1.34 e", "4 O on 4 cations at 2.19 Å, -1.35 e"]}, "cell_A": [[6.932, 0.0, 0.0], [3.466, 6.004, 0.0], [0.0, 0.0, 28.0]], "fractional_positions": {"O": "0.6667 0.6667 0.7504; 0.1586 0.1586 0.7462; 0.1586 0.6828 0.7462; 0.6828 0.1586 0.7462; 0.3333 0.3333 0.6966; 0.8223 0.8223 0.6871; 0.8223 0.3553 0.6871; 0.3553 0.8223 0.6871; 0.0000 0.0000 0.6428; 0.4871 0.4871 0.6369; 0.4871 0.0259 0.6369; 0.0259 0.4871 0.6369; 0.6667 0.6667 0.5925; 0.1531 0.1531 0.5792; 0.1531 0.6939 0.5792; 0.6939 0.1531 0.5792; 0.3333 0.3333 0.5338; 0.8179 0.8179 0.5271; 0.8179 0.3641 0.5271; 0.3641 0.8179 0.5271; 0.0000 0.0000 0.4839; 0.4849 0.4849 0.4694; 0.4849 0.0301 0.4694; 0.0301 0.4849 0.4694; 0.6667 0.6667 0.4229; 0.1503 0.1503 0.4177; 0.1503 0.6995 0.4177; 0.6995 0.1503 0.4177; 0.3333 0.3333 0.3764; 0.8194 0.8194 0.3594; 0.8194 0.3613 0.3594; 0.3613 0.8194 0.3594; 0.0000 0.0000 0.3131; 0.4827 0.4827 0.3092; 0.4827 0.0346 0.3092; 0.0346 0.4827 0.3092; 0.6667 0.6667 0.2580; 0.1582 0.1582 0.2496; 0.1582 0.6835 0.2496; 0.6835 0.1582 0.2496", "Hf": "0.0000 0.0000 0.7178; 0.9983 0.5009 0.7170; 0.5009 0.9983 0.7170; 0.5009 0.5009 0.7170; 0.3336 0.8332 0.6110; 0.8332 0.3336 0.6110; 0.8332 0.8332 0.6110; 0.3333 0.3333 0.6074; 0.6684 0.1658 0.5021; 0.1658 0.6684 0.5021; 0.1658 0.1658 0.5021; 0.6667 0.6667 0.4958; 0.0040 0.4980 0.3921; 0.4980 0.0040 0.3921; 0.4980 0.4980 0.3921; 0.0000 0.0000 0.3864; 0.3336 0.8332 0.2842; 0.8332 0.3336 0.2842; 0.8332 0.8332 0.2842; 0.3333 0.3333 0.2716"}}, "run_times": ["a crystal's r²SCAN+rVV10 relaxation in VASP, with steps from PET-MAD (12 atoms): 519 s on 8 vCPUs (AMD EPYC).", "a search of the faces with the learned potential PET-MAD, 2 runs (60 atoms): 529 to 755 s each on 16 vCPUs (AMD EPYC).", "a film's r²SCAN+rVV10 relaxation in VASP, with steps from PET-MAD, 10 runs (60 atoms): 818 to 2,558 s each on 16 vCPUs (AMD EPYC, Intel Xeon).", "relaxations with the learned potential PET-MAD (60 atoms): 122 s on 8 vCPUs (AMD EPYC).", "a film's single points in VASP, in r²SCAN+rVV10, r²SCAN, PBEsol and the LDA, with Bader's charges by critic2 (60 atoms): 716 s on 16 vCPUs (Intel Xeon).", "a film's one-shot HSE06 single point in VASP, after one in r²SCAN+rVV10 (60 atoms): 900 s on 16 vCPUs (AMD EPYC).", "a crystal's single points in VASP, in r²SCAN+rVV10, r²SCAN, PBEsol and the LDA, with Bader's charges by critic2, 2 runs (12 atoms): 249 to 277 s each on 8 vCPUs (AMD EPYC).", "a crystal's one-shot HSE06 single point in VASP, after one in r²SCAN+rVV10, 3 runs (12 atoms): 135 to 213 s each on 8 vCPUs (AMD EPYC).", "a crystal's r²SCAN+rVV10 relaxation in VASP, with steps from PET-MAD (12 atoms): 473 s on 16 vCPUs (AMD EPYC).", "a crystal's single points in VASP, in r²SCAN+rVV10, r²SCAN, PBEsol and the LDA, with Bader's charges by critic2 (12 atoms): 176 s on 16 vCPUs (AMD EPYC)."]}